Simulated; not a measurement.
{"property": "energy of a planar fault", "host": "BN", "host_structure": "zinc-blende", "fault": "intrinsic stacking fault on (1 1 1)", "condition": "2×10²⁰ free holes per cm³", "series": ["The intrinsic stacking fault on (1 1 1) in zinc-blende BN, by free carriers"], "definition": "The energy is the excess over the perfect crystal, for each unit of the fault's area. The carriers have a uniform background of opposite charge in place of dopants, in the neutral crystal's lattice. The smearing weakens their binding, and a deep level can draw only on the carriers of this short cell.", "method": "r²SCAN, with plane waves and PAW, in a periodic cell of 46 atoms with no vacuum, and one fault in its 48 Å. The stacking defines the structure, so none was searched for. The atoms and the cell relaxed along the normal, keeping the threefold symmetry. The plane waves faded out smoothly about a cutoff of 510 eV, with Gaussian smearing of 0.1 eV, and energies are taken to zero width. It was relaxed on 20×20×1 k-points, and its energy is on 40×40×2. The DFT code's search for lower electronic states ran on each final structure, and included magnetic ones. HSE06, PBEsol and LDA repeated it as single points on r²SCAN's structures, at 480, 480 and 480 eV. The structures were scaled by 0.999 for PBEsol and 0.992 for LDA, which brings the pure host to that functional's own volume. HSE06 took the coarser mesh, and its energies add r²SCAN's change from that to the finer one. There is no spin–orbit coupling, and no vibration or temperature. Neighbours are listed out to 1.91 Å, or to 1.22 times the nearest one's distance if that is more.", "known_errors": "Against measured intrinsic, I2 and single Shockley faults in 20 semiconductors, the median error was 10% (6 mJ/m²) in r²SCAN, 11% in HSE06, 18% in PBEsol and 29% in LDA. r²SCAN missed by a factor of 1.7 to 4.6 in ZnO, where it was low, and in GaN, InN, BeO, ZnS and ZnSe, where it was high. Other stackings' energies weren't checked. Cells half as long again moved 14 faults' energies by 1.2 mJ/m² (0.5%) on average, and at most by 9 (2.5%). The effect of strain or of carriers hasn't been checked against measurements.", "fault_energy_mJ_per_m2": {"r2SCAN": 206, "HSE06": 207, "PBEsol": 176, "LDA": 189}, "agreement": "The methods agree on the sign. They span 31, or 16% of their mean size.", "at_the_fault_r2SCAN": {"energy_for_each_cell_of_the_plane_meV": 72.5, "area_of_that_cell_ang2": 5.64, "on_the_coarser_mesh_mJ_per_m2": 206, "expansion_along_the_normal_ang": 0.038, "layers_by_cubic_or_hexagonal_stacking": "ccccccccccchhcccccccccc", "nearest_inequivalent_atoms": [{"element": "N", "height_ang": -4.45, "stacking": "cubic", "neighbours_ang": "4 B at 1.563", "bader_charge_e": -2.26}, {"element": "B", "height_ang": -3.93, "stacking": "cubic", "neighbours_ang": "4 N at 1.563", "bader_charge_e": 2.26}, {"element": "N", "height_ang": -2.36, "stacking": "cubic", "neighbours_ang": "4 B at 1.564", "bader_charge_e": -2.26}, {"element": "B", "height_ang": -1.84, "stacking": "hexagonal", "neighbours_ang": "3 N at 1.564, 1 N at 1.575", "bader_charge_e": 2.26}, {"element": "N", "height_ang": -0.26, "stacking": "hexagonal", "neighbours_ang": "3 B at 1.566, 1 B at 1.575", "bader_charge_e": -2.26}, {"element": "B", "height_ang": 0.27, "stacking": "hexagonal", "neighbours_ang": "3 N at 1.566, 1 N at 1.574", "bader_charge_e": 2.26}, {"element": "N", "height_ang": 1.84, "stacking": "hexagonal", "neighbours_ang": "3 B at 1.564, 1 B at 1.574", "bader_charge_e": -2.26}, {"element": "B", "height_ang": 2.36, "stacking": "cubic", "neighbours_ang": "4 N at 1.564", "bader_charge_e": 2.27}, {"element": "N", "height_ang": 3.93, "stacking": "cubic", "neighbours_ang": "4 B at 1.563", "bader_charge_e": -2.26}, {"element": "B", "height_ang": 4.45, "stacking": "cubic", "neighbours_ang": "4 N at 1.563", "bader_charge_e": 2.26}]}, "perfect_crystal_r2SCAN": {"space_group": "F-43m (216)", "unstrained_cell_to_which_the_indices_refer": {"a_ang": 3.61, "b_ang": 3.61, "c_ang": 3.61, "alpha": 90.0, "beta": 90.0, "gamma": 90.0}, "bulk_modulus_at_fixed_shape_and_sites_GPa": 391, "unstrained_gap_eV": 5.0, "atoms": [{"element": "N", "neighbours_ang": "4 B at 1.563", "bader_charge_e": -2.26}, {"element": "B", "neighbours_ang": "4 N at 1.563", "bader_charge_e": 2.26}]}, "structure_r2SCAN": {"space_group": "P3m1 (156)", "cell_ang": [[2.552, 0.0, 0.0], [1.276, 2.21, 0.0], [0.0, 0.0, 47.971]], "atoms_ang": ["B 0.000 0.000 -0.018", "N 0.000 0.000 1.545", "B 2.552 1.474 2.066", "N 2.552 1.474 3.629", "B 1.276 0.737 4.150", "N 1.276 0.737 5.713", "B 0.000 0.000 6.234", "N 0.000 0.000 7.797", "B 2.552 1.474 8.318", "N 2.552 1.474 9.881", "B 1.276 0.737 10.402", "N 1.276 0.737 11.965", "B 0.000 0.000 12.486", "N 0.000 0.000 14.049", "B 2.552 1.474 14.570", "N 2.552 1.474 16.133", "B 1.276 0.737 16.654", "N 1.276 0.737 18.217", "B 0.000 0.000 18.738", "N 0.000 0.000 20.302", "B 2.552 1.474 20.822", "N 2.552 1.474 22.385", "B 1.276 0.737 22.911", "N 1.276 0.737 24.486", "B 2.552 1.474 25.015", "N 2.552 1.474 26.589", "B 1.276 0.737 27.113", "N 1.276 0.737 28.675", "B 0.000 0.000 29.197", "N 0.000 0.000 30.759", "B 2.552 1.474 31.281", "N 2.552 1.474 32.843", "B 1.276 0.737 33.365", "N 1.276 0.737 34.927", "B 0.000 0.000 35.449", "N 0.000 0.000 37.011", "B 2.552 1.474 37.533", "N 2.552 1.474 39.095", "B 1.276 0.737 39.617", "N 1.276 0.737 41.180", "B 0.000 0.000 41.701", "N 0.000 0.000 43.264", "B 2.552 1.474 43.785", "N 2.552 1.474 45.348", "B 1.276 0.737 45.869", "N 1.276 0.737 47.432"]}, "run_times": ["r²SCAN relaxation of the perfect crystal, in the DFT code (2 atoms): 6 s on 8 vCPUs (AMD EPYC).", "r²SCAN relaxation of a fault, with single points of it and of the perfect crystal, in the DFT code (46 atoms): 1,155 s on 16 vCPUs (Intel Xeon).", "HSE06 single points on r²SCAN's structures, in the DFT code (46 atoms): 2,639 s on 16 vCPUs (Intel Xeon).", "PBEsol search for the perfect crystal's volume, in the DFT code (2 atoms): 4 s on 8 vCPUs (AMD EPYC).", "PBEsol single points on r²SCAN's structures, in the DFT code (46 atoms): 663 s on 16 vCPUs (Intel Xeon).", "LDA search for the perfect crystal's volume, in the DFT code (2 atoms): 3 s on 8 vCPUs (AMD EPYC).", "LDA single points on r²SCAN's structures, in the DFT code (46 atoms): 432 s on 16 vCPUs (Intel Xeon)."]}